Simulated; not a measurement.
{"formula": "HfMn3", "space_group": "P3m1", "property": "orbital make-up of the electronic states", "method": {"name": "r²SCAN, with Löwdin's projections of the states", "program": "our DFT code", "known_error": "In our tests on 61 crystals, our DFT code and VASP agreed within 0.05 eV on a centre and 1 point on a share nine times in ten, but another choice of orbitals often changes a share by 10 to 60% of itself, and typically moves a centre by 0.1 eV, or by 0.3 for an early metal's d and 0.7 for a metal's p."}, "notes": ["Our DFT code projects the states on free atoms' orbitals, made orthogonal by Löwdin's method, and our own script averages over energy, so counts and shares are approximate.", "A shell's centre is the mean energy of the middle 80% of its filled states, over all its element's atoms, and its marks are the means around their 10% and 90% points. Its count includes its share of the bonds, so a formally empty shell has one too.", "Energies are from the Fermi level, and states are counted down to −12 eV, or −17 for Hf 5d. A shell may have gaps between its marks, so its centre is a mean and needn't be a level. Weight in a distant band can pull a mark far out, and the centre too.", "Densities of states are of both spins, and are converged to about 5%, except beside narrow peaks and in dips. Those at the Fermi level are averaged over about 0.1 eV, so beside a steep edge they take in its tail.", "The rest of the states lies in shells that aren't named, such as most elements' outer s, or in no orbital, as between the atoms. Most metals' empty p shells aren't projected on, so their neighbours' counts and shares take in part of that weight.", "These states are calculated without spin–orbit coupling, which would split Hf 5d.", "The remaining notes are on the crystal's structure and ground state.", "r²SCAN can give a metal moments that are too large, or that the real one lacks, and can choose the wrong order.", "r²SCAN's large moments on Mn made several metals' volumes over 5% too large in our tests."], "caution": "The crystal's structure or ground state is in some doubt; see the notes after the results.", "values": {"filled_shells": {"Hf 5d": {"electrons_per_atom": 3.3, "centre_eV": -2.08, "lower_mark_eV": -4.5, "upper_mark_eV": -0.5}, "Mn 3d": {"electrons_per_atom": 5.6, "centre_eV": -2.98, "lower_mark_eV": -4.3, "upper_mark_eV": -1.0}}, "states_at_the_fermi_level_per_eV_per_atom": 0.57, "mean_states_per_eV_per_atom_in_ranges_from_the_fermi_level": {"−1.5 to 0 eV": 0.87, "−0.3 to 0 eV": 0.57, "0 to 0.3 eV": 0.94, "0 to 1.5 eV": 1.16}, "shares_at_the_fermi_level_percent": {"Mn 3d": 58, "Hf 5d": 27, "the rest": 14}, "states_at_the_fermi_level_per_eV_per_atom_of_its_element": {"Hf 5d": 0.62, "Mn 3d": 0.44}}, "structure": {"cell": {"a": 5.133, "c": 8.184}, "sites": [["Hf", "1a", 0, 0, 0], ["Hf", "1a", 0, 0, 0.3658], ["Hf", "1b", "1/3", "2/3", 0.5103], ["Mn", "1b", "1/3", "2/3", 0.8744], ["Mn", "1c", "2/3", "1/3", 0.436], ["Mn", "1c", "2/3", "1/3", 0.9343], ["Mn", "3d", 0.4955, 0.5045, 0.1866], ["Mn", "3d", 0.8382, 0.1618, 0.6871]], "relaxed_in": "r²SCAN", "starting_structure": "a calculated one, made by putting other elements into a structure from the Materials Project or the Crystallography Open Database and relaxing it with the learned potential PET-OMat"}, "ground_state": {"method": "r²SCAN", "program": "our DFT code", "energy_above_hull_meV_per_atom": 36, "magnetic_order": "antiferromagnetic"}, "notes_on_the_results": {"notes": ["Within 1.5 eV of the Fermi level the density of states, per eV and atom and averaged over about 0.1 eV, is highest (1.39) at +0.90 eV. Within 1.5 eV of the Fermi level it is lowest (0.52) at −0.05 eV.", "The remaining notes are on the crystal's structure and ground state.", "In its magnetic order, a distortion strains the crystal by up to 1.2% and shifts atoms by up to 0.07 Å, which is averaged out in the structure that is given."]}, "run_times": {"this_property": ["Our DFT code, r²SCAN single point with density of states (24 atoms, 140 k-points, 832-point k-mesh for the density of states, spin-polarised): 18 min on 16 vCPUs (Intel Xeon)."]}}